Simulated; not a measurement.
{"formula": "Bi4Sb2S9", "space_group": "C2/c", "property": "surface energy and band edges", "of": {"face": "(1 1 0)", "termination": "S (out of Sb2S2), with Sb2S (out of Sb2S2) at 0.20 Å and S at 0.68 Å beneath it as cut"}, "method": {"name": "r²SCAN+rVV10 on a slab", "program": "dft"}, "notes": ["The cut isn't flat, but goes round some atoms.", "The slab is bare and stoichiometric. A learned potential (PET-OMat) chose its cut and starting positions, from which r²SCAN+rVV10 relaxed it.", "The values leave out spin–orbit coupling.", "The remaining notes are on the crystal's structure and ground state.", "Without spin–orbit coupling, the gap in r²SCAN+rVV10 of a compound of Pb, Bi or Po can be far wider than the real one, as it is in PbTe and Bi₂Te₃.", "With spin–orbit coupling a gap in r²SCAN+rVV10 is usually too narrow, so it needn't be nearer the real one than the gap without."], "caution": "Some of these results are doubtful; see the notes after them.", "structure": {"cell": {"a": 11.401, "b": 7.698, "c": 18.958, "beta": 88.01}, "sites": [["Bi", "8f", 0.166, 0.0097, 0.4803], ["Bi", "8f", 0.163, 0.0125, 0.6793], ["Sb", "8f", 0.0095, 0.5002, 0.8457], ["S", "4e", 0, 0.7368, 0.25], ["S", "8f", 0.0174, 0.1599, 0.0731], ["S", "8f", 0.1506, 0.3332, 0.2657], ["S", "8f", 0.1582, 0.2522, 0.5791], ["S", "8f", 0.1767, 0.3496, 0.9035]], "relaxed_in": "r²SCAN+rVV10", "starting_structure": "a calculated one from the Alexandria database", "slab": {"atoms": 60, "thickness_A": 12.8, "surface_cell": {"a": 6.88, "b": 18.96, "gamma": 88.4}}}, "values": {"surface_energy_J_per_m2": null, "ionisation_energy_eV": null, "electron_affinity_eV": null}, "ground_state": {"method": "r²SCAN+rVV10", "program": "dft", "energy_above_hull_meV_per_atom": 75, "magnetic_order": "none"}, "notes_on_the_results": {"notes": ["More than 3.5 Å below the face, neighbouring atoms move 0.8 Å against each other as the slab relaxes, so it may no longer be a piece of this crystal. So its figures are unreliable, and none is given as a value.", "The cut breaks 3.1 Sb–S (2.58 to 3.02 Å) and 1.5 Bi–S (2.91 Å) bonds per nm², besides 4.6 Sb–S (3.05 to 3.12 Å) and 3.1 Bi–S (3.13 Å) contacts, for the two new faces together.", "The remaining notes are on the crystal's structure and ground state.", "The ground state's band edges weren't searched for again with spin–orbit coupling, so its gap with that may be too wide."], "on_the_method": {"known_error": "None applies, since it gives no value."}}, "run_times": {"this_property": ["The learned potential PET-OMat, first guess at the structure, which DFT may not use (30 atoms): 8 s on 4 vCPUs (Intel Xeon).", "The learned potential PET-OMat, screening and relaxations of candidate slabs, 4 runs: from 2.3 min (at most 128 atoms, 1 face) to 11 min (at most 128 atoms, 14 faces) on 16 vCPUs (AMD EPYC), summing to 19 min.", "r²SCAN+rVV10 relaxation in a fixed cell (90 atoms, 3 k-points, cell with vacuum, 7 steps): 6 s on one H100 GPU.", "r²SCAN+rVV10 relaxation in a fixed cell, 4 runs (3 k-points, cell with vacuum): from 40 s (60 atoms, 10 steps) to 2.2 min (120 atoms, 5 steps) on 16 vCPUs, summing to 5.4 min.", "r²SCAN+rVV10 single point, 11 runs: from 11 s (60 atoms, 3 k-points, cell with vacuum) to 7.4 min (90 atoms, 24 k-points, cell with vacuum) on 16 vCPUs, summing to 21 min.", "r²SCAN+rVV10 single point, 4 runs: from 16 s (30 atoms, 15 k-points) to 2.1 min (60 atoms, 6 k-points, cell with vacuum) on 4 vCPUs, summing to 3.5 min.", "r²SCAN+rVV10 single point with band energies, 3 runs: from 15 s (30 atoms, 30 k-points, bands at 1 k-point) to 3.9 min (120 atoms, 3 k-points, bands at 11 k-points, cell with vacuum) on 16 vCPUs (Intel Xeon), summing to 7.5 min.", "r²SCAN+rVV10 single point with band energies (30 atoms, 9 k-points, bands at 1 k-point): 45 s on 4 vCPUs (Intel Xeon).", "HSE06 single point with band energies (30 atoms, 16 k-points, bands at 6 k-points): 63 s on 32 vCPUs (AMD EPYC).", "HSE06 single point, 2 runs (2 k-points, cell with vacuum): 78 s (60 atoms) and 8.5 min (90 atoms) on 16 vCPUs.", "Together these used 18 vCPU-hours and 6 s of an H100.", "These runs were for 5 cuts of its faces together."]}}